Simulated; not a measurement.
{"formula": "RbAc(HF2)2F2", "space_group": "C2/c", "property": "refractive index and optical absorption", "method": {"name": "r²SCAN by independent particles, moved to HSE06's gap, without excitons, local fields, phonons or spin–orbit coupling", "program": "dft", "known_error": "In our tests on 54 crystals with direct gaps over 1.2 eV, it missed the refractive index measured below the gap by 3% on average, while Abbe numbers were about a quarter too high, and absorption near the edge was often only half the measured."}, "notes": ["The onsets rest on HSE06's gap, which is too narrow in such halides, and leave out excitons, which lower a real edge and so take back part of that error. In our tests on five, that gap lay from 1.5 eV under the measured edge of absorption to 0.3 above it.", "The remaining notes are on the crystal's structure and ground state.", "The gap of a halide in r²SCAN is typically 25 to 35% too narrow, by our tests."], "caution": "Some of these results are doubtful; see the notes after them.", "values": {"refractive_index_at_long_wavelengths": 1.48, "electronic_permittivity": 2.19, "refractive_index_at_589_nm": 1.49, "refractive_index_at_589_nm_by_polarisation": {"perpendicular to the bc plane": 1.46, "along b": 1.5, "along c": 1.5}, "birefringence_at_long_wavelengths": 0.041, "birefringence_at_589_nm": 0.041, "abbe_number": 110, "onset_of_direct_absorption_at_1_per_μm_eV": 9.03, "onset_above_band_gap_eV": 0.13, "onset_of_direct_absorption_at_10_per_μm_eV": 10.42, "direct_absorption_at_589_nm_per_μm": 0, "efficiency_of_an_ideal_solar_cell_0.5_μm_thick_by_direct_absorption_percent": 0.0}, "structure": {"cell": {"a": 9.065, "b": 9.527, "c": 7.891, "beta": 125.89}, "sites": [["Rb", "4e", 0, 0.1503, 0.25], ["Ac", "4e", 0, 0.595, 0.25], ["H", "8f", 0.2003, 0.0936, 0.7324], ["F", "8f", 0.0755, 0.3865, 0.4841], ["F", "8f", 0.1941, 0.0117, 0.6275], ["F", "8f", 0.2058, 0.1755, 0.8432]], "relaxed_in": "r²SCAN", "starting_structure": "a calculated one from the Alexandria database"}, "ground_state": {"method": "r²SCAN", "program": "dft", "energy_above_hull_meV_per_atom": 37, "magnetic_order": "none"}, "notes_on_the_results": {"notes": ["Every transition is moved up by 1.29 eV, which makes the least direct gap 8.90 eV, as in HSE06. That is also its band gap.", "The transition across r²SCAN's least direct gap, at Γ, is weak: its Kane energy 2|p|²/m is 0.94 eV, as a mean over polarisations. The first transition at that point whose mean Kane energy is 1 eV or more lies 0.41 eV higher.", "Some polarisation reaches 1 per μm at 8.94 eV, and at 9.31 eV all of them do, a spread of 0.37 eV. The first polarisation lies at 12° from c and the last nearly perpendicular to the bc plane, 82° apart.", "Up to 16 eV, the mean ε₂, smoothed by 0.1 eV, has a peak of 3.0 at 12.5 eV.", "Spin–orbit coupling, which is left out, narrows the least direct gap by 0.08 eV, and may move the onsets by as much."]}, "run_times": {"this_property": ["HSE06 single point with band energies (20 atoms, 16 k-points, bands at 4 k-points): 29 s on 16 vCPUs (Intel Xeon).", "r²SCAN single point with independent-particle optics, 2 runs (20 atoms, 60 k-points): 29 s (1 k-point for the optics, 73 empty bands) and 17 min (97 empty bands, k·p interpolation between the k-points) on 4 vCPUs (Intel Xeon).", "Together these used 79 vCPU-minutes."]}}